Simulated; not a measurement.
{"formula": "La3SbS6", "space_group": "Cmc2_1", "property": "Pockels effect", "method": {"name": "r²SCAN perturbation theory for χ⁽²⁾, the Raman tensors and the Born charges, and r²SCAN+rVV10 finite displacements for the vibrations at Γ, in a clamped cell at 0 K and at low optical frequency", "program": "The DFT code, with our own scripts for combining those by Veithen, Gonze and Ghosez's formula", "known_error": "In our tests of χ⁽²⁾, from which the electrons' part follows, on 17 crystals with gaps over 1.5 eV in r²SCAN, a main entry was typically 15% from the one measured with infrared light and at worst 3 times it, in NaNO₂, and small entries were far rougher."}, "notes": ["The electrons' response keeps r²SCAN's own gap, which is about 1.6 eV on its k-mesh, though a mesh can miss the band edges. The electrons' part of r doesn't rest on the vibrations, and is given for its own best directions.", "The values leave out spin–orbit coupling.", "The remaining notes are on the crystal's structure and ground state.", "The gap in r²SCAN+rVV10 is typically 20 to 30% too narrow, by our tests."], "structure": {"cell": {"a": 11.065, "b": 13.846, "c": 7.078}, "sites": [["La", "4a", 0, 0.0998, 0], ["La", "8b", 0.186, 0.3979, 0.0814], ["Sb", "4a", 0, 0.326, 0.6091], ["S", "4a", 0, 0.2699, 0.2306], ["S", "4a", 0, 0.4849, 0.8358], ["S", "8b", 0.162, 0.2412, 0.7846], ["S", "8b", 0.1638, 0.024, 0.2892]], "relaxed_in": "r²SCAN+rVV10", "starting_structure": "a calculated one from the Alexandria database"}, "values": {"largest_r_pm_per_V": null, "largest_n3r_pm_per_V": null, "largest_n3r_over_the_permittivity_along_the_field_pm_per_V": null, "largest_electrons_part_pm_per_V": 3.82, "refractive_indices_for_light_polarised": {"along a": 2.489, "along b": 2.648, "along c": 2.783}}, "ground_state": {"method": "r²SCAN+rVV10", "program": "dft", "energy_above_hull_meV_per_atom": 49, "magnetic_order": "none"}, "notes_on_the_results": {"notes": ["No r is given. A vibration at Γ is imaginary, at 41i cm⁻¹, so in r²SCAN+rVV10 the crystal would distort, unless zero-point motion or heat holds it. The ions' response is given only at a minimum. That vibration's kinetic energy is 61% Sb and 34% S. Moving the atoms along the vibration at 41i cm⁻¹ would lower the space group to P2_1."]}, "run_times": {"this_property": ["r²SCAN DFPT Raman tensors and χ⁽²⁾ with their ground state (20 atoms, 36 k-points, further k-points of its own for the field's response): 3.3 min on 16 vCPUs (Intel Xeon).", "r²SCAN+rVV10 finite-difference Γ-point phonons with their ground state (20 atoms, 32 k-points): 7.8 min on 16 vCPUs (Intel Xeon).", "r²SCAN DFPT permittivity and Born charges with their ground state (20 atoms, 32 k-points, further k-points of its own for the field's response): 2.0 min on 4 vCPUs (Intel Xeon Platinum 8488C).", "Together these used 3.1 vCPU-hours."]}}